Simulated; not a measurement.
{"formula": "YCoIn4Ga", "space_group": "P4/mmm", "property": "electric field gradients and quadrupole couplings", "method": {"name": "r²SCAN", "program": "dft", "known_error": "In our tests on 74 crystals, 83 quadrupole couplings of various elements lay typically 10% from the measured ones, and within 25% four times in five, though small ones can be far off."}, "notes": ["The gradients are for atoms at rest. Vzz is the tensor's principal value of largest size. A coupling is the size of eQVzz/h, for the isotope's tabulated quadrupole moment Q (Stone, IAEA, INDC(NDS)-0833, 2021).", "Spin–orbit coupling is left out, which can move the gradients at and beside In. In our tests it moved some heavy elements' by next to nothing, and Bi's in Bi₂Se₃ by over half.", "The remaining notes are on the crystal's structure and ground state.", "r²SCAN puts the magnetic metals Cr, Fe and Co too low in energy beside many of their compounds, so one that has been made can seem unstable, most of all where that element is among its competing phases."], "caution": "Some of these results are doubtful; see the notes after them.", "values": {"sites": {"Y": {"Vzz_1e21_V_per_m2": 0.26, "asymmetry": 0.0}, "Co": {"Vzz_1e21_V_per_m2": 1.03, "asymmetry": 0.0, "isotope": "59Co", "quadrupole_coupling_size_MHz": 10.4, "highest_NQR_line_MHz": 2.24}, "In": {"Vzz_1e21_V_per_m2": 19.1, "asymmetry": 0.56, "isotope": "115In", "quadrupole_coupling_size_MHz": 357, "highest_NQR_line_MHz": 58.0}, "Ga": {"Vzz_1e21_V_per_m2": 5.9, "asymmetry": 0.0, "Vzz_axis": "along c", "isotope": "69Ga", "quadrupole_coupling_size_MHz": 24.4, "highest_NQR_line_MHz": 12.2}}}, "structure": {"cell": {"a": 4.463, "c": 7.398}, "sites": [["Y", "1a", 0, 0, 0], ["Co", "1b", 0, 0, 0.5], ["In", "4i", 0, 0.5, 0.3046], ["Ga", "1c", 0.5, 0.5, 0]], "relaxed_in": "r²SCAN", "starting_structure": "a calculated one from the Open Quantum Materials Database"}, "ground_state": {"method": "r²SCAN", "program": "dft", "energy_above_hull_meV_per_atom": 55, "magnetic_order": "none"}, "notes_on_the_results": {"notes": ["By Löwdin's projections, Ga's p orbital along the axis of Vzz holds 0.62 electrons, and the two across it 0.76 each on average. These counts move charge from anions to cations, so they compare only between sites with like neighbours, and to about 0.03 electron. In our tests an imbalance of under 0.2 electron followed the gradient poorly.", "At Y, Co and In, a coarser mesh of k-points may change the gradient by up to a quarter, or by 0.04 × 10²¹ V/m² where it is small."]}, "run_times": {"this_property": ["r²SCAN single point with electric field gradients (7 atoms, 2,592 k-points): 17 s on 16 vCPUs (AMD EPYC).", "r²SCAN single point with electric field gradients (7 atoms, 1,176 k-points): 26 s on 4 vCPUs (AMD EPYC).", "r²SCAN single point (7 atoms, 576 k-points): 22 s on 4 vCPUs (AMD EPYC).", "Together these used 7.7 vCPU-minutes."]}}